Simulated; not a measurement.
{"formula": "MgAgAu4", "space_group": "C2/m", "property": "plasma frequency and Fermi velocity", "method": {"name": "r²SCAN", "program": "The DFT code and BoltzTraP2 26.3.1", "known_error": "In our tests on 28 metals, its plasma frequencies missed the measured ones by 13% in the median and were mostly too high, most of all in the magnets Fe and FeSn, at 1.7 and 2.6 times the measured."}, "notes": ["BoltzTraP2 interpolated the bands from 1550 irreducible k-points. The sums over the Fermi surface are at 300 K, without spin–orbit coupling. The plasma frequency is Drude's, unscreened. All electrons are taken to have one mean free path λ, which isn't calculated. Correlations that make electrons heavier are left out."], "structure": {"cell": {"a": 5.008, "b": 8.787, "c": 5.016, "beta": 108.99}, "sites": [["Mg", "2a", 0, 0, 0], ["Ag", "2d", 0, 0.5, 0.5], ["Au", "4g", 0, 0.3342, 0], ["Au", "4h", 0, 0.1631, 0.5]], "relaxed_in": "r²SCAN", "starting_structure": "a calculated one from the Alexandria database"}, "values": {"plasma_frequency_eV": 7.33, "rms_fermi_velocity_1e5_m_per_s": 11.7, "resistivity_times_mean_free_path_1e-16_ohm_m2": 11.1, "lowest_plasma_frequency_eV": 7.31, "highest_plasma_frequency_eV": 7.37, "resistivity_times_mean_free_path_along_best_axis_1e-16_ohm_m2": 10.7, "resistivity_times_mean_free_path_along_worst_axis_1e-16_ohm_m2": 11.3}, "ground_state": {"method": "r²SCAN", "program": "dft", "energy_above_hull_meV_per_atom": 35, "magnetic_order": "none"}, "notes_on_the_results": {"notes": ["The plasma frequency is 7.37 eV at 15° from [101], 7.32 at 15° from [10−1] and 7.31 along b, with a root mean square of 7.33. On their own k-mesh, these sums have 0.26 states per eV and atom at the Fermi level.", "The resistivity times λ is 10.7 × 10⁻¹⁶ Ω m² at 3° from [101], 11.2 at 3° from [10−1] and 11.3 along b, with a harmonic mean of 11.1."]}, "run_times": {"this_property": ["r²SCAN single point with band energies, 6 runs (6 atoms, 8×8×8 k-mesh): from 9 s (bands at 775 k-points) to 12 s (bands at 320 k-points) on 16 vCPUs (AMD EPYC), summing to 63 s.", "BoltzTraP2, band interpolation and Boltzmann transport, 3 runs (6 atoms, 5 bands): from 9 s (205 irreducible k-points) to 16 s (1,550 irreducible k-points) on 4 vCPUs (AMD EPYC), summing to 34 s.", "Together these used 19 vCPU-minutes."]}}